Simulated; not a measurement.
{"formula": "CeCm4N5", "space_group": "R-3m", "property": "relaxed structure and formation energy", "method": {"name": "r²SCAN", "program": "dft", "known_error": "On compounds of Pa to Cm in our tests, with or without rVV10, it missed over 50 measured formation enthalpies by 0.07 to 0.08 eV per atom and 147 volumes by 2.2% on average."}, "notes": ["DFT took every step of the relaxation. No distortion of lower symmetry was looked for, except any that an order of spins or orbitals brings, so the crystal may be unstable against one.", "The values with spin–orbit coupling rest on a further run, with no atom moved and the spins started along c. All the others leave it out. With Pa to Cm we haven't tested the coupling's effect on the formation energy against measurement, and it can differ much between functionals and between programs.", "The hull is built from a list of measured and predicted phases of these elements, in the same method. Most of those were relaxed by a learned potential and then loosely by DFT, which in a few left the potential's cell as it was.", "In our tests the cohesive energies of Th to Cm missed by up to 1 eV per atom.", "The density takes Cm's mass number as 247.", "The states at the Fermi level are averaged over about 0.1 eV.", "A label such as Cm1 counts that element's sites, in the structure's order.", "The formation energy is relative to fcc Ce, antiferromagnetic distorted double hcp Cm and N₂ molecules.", "Nearly all the compounds of Cm from which the hull is built are copies of like elements' compounds, so a missing competing phase is likelier than usual.", "r²SCAN leaves the 4f electron of trivalent Ce at the Fermi level, which can make an insulator a metal. A partly filled 4f shell has several states in r²SCAN, and a calculation can end in one that is up to 0.1 eV per atom above the lowest.", "Curium has no stable isotope, so this crystal is radioactive.", "r²SCAN can give a metal moments that are too large, or that the real one lacks, and can choose the wrong order.", "The moment on Ce is the spin alone, without the orbital moment, which opposes the spin and is usually larger."], "caution": "Some of these results are doubtful; see the notes after them.", "structure": {"cell": {"a": 3.565, "c": 43.686}, "sites": [["Ce", "3a", 0, 0, 0], ["Cm", "6c", 0, 0, 0.1998], ["Cm", "6c", 0, 0, 0.4008], ["N", "3b", 0, 0, 0.5], ["N", "6c", 0, 0, 0.0998], ["N", "6c", 0, 0, 0.3006]], "relaxed_in": "r²SCAN", "before_relaxation": {"source": "a guess, made by putting other elements into another crystal's structure, with its cell estimated from like compounds, by learned potentials and a fit to DFT's volumes", "space_group": "R-3m", "cell": {"a": 3.548, "c": 43.491}, "sites": [["Ce", "3a", 0, 0, 0], ["Cm", "6c", 0, 0, 0.1998], ["Cm", "6c", 0, 0, 0.4007], ["N", "3b", 0, 0, 0.5], ["N", "6c", 0, 0, 0.1006], ["N", "6c", 0, 0, 0.2988]]}}, "values": {"formation_energy_eV_per_atom": -1.6, "energy_above_hull_meV_per_atom": 0, "cohesive_energy_eV_per_atom": 5.9, "band_gap_eV": 0.0, "states_at_fermi_level_per_eV_per_atom": 0.2, "unenhanced_sommerfeld_coefficient_mJ_per_K2_per_mol_of_atoms": 0.48, "density_g_per_cm3": 12.41, "volume_Å3_per_atom": 16.03, "magnetic_order": "ferromagnetic", "kind_of_order_is_decided_in_this_method": false, "net_moment_μB_per_formula_unit": 27.48, "formation_energy_with_spin_orbit_eV_per_atom": -1.604, "band_gap_with_spin_orbit_eV": 0.0, "states_at_fermi_level_with_spin_orbit_per_eV_per_atom": 0.22, "dimensions_of_bonding": 3, "is_polar": false, "nearest_neighbours_Å": {"Cm–N": 2.5, "Ce–N": 2.51}, "neighbours": {"Ce": "6 N at 2.51 Å, 6 Ce at 3.57 Å and 6 Cm at 3.59 Å [CeN₆ octahedron]", "Cm1": "6 N (3 at 2.52 and 3 at 2.53 Å) [CmN₆ octahedron]", "Cm2": "6 N (3 at 2.50 and 3 at 2.56 Å), 9 Cm (3 at 3.55 and 6 at 3.57 Å) and 3 Ce at 3.59 Å [CmN₆ octahedron]", "N1": "6 Cm at 2.52 Å", "N2": "6 Cm (3 at 2.50 and 3 at 2.53 Å)", "N3": "3 Ce at 2.51 Å and 3 Cm at 2.56 Å"}}, "notes_on_the_results": {"notes": ["Through its 6 N, Ce shares edges with 6 Ce and 6 Cm, and corners with 6 Cm. Through its 6 N, Cm1 shares edges with 12 Cm, and corners with 6 Cm (Cm–N–Cm 179 to 180°). Through its 6 N, Cm2 shares edges with 3 Ce and 9 Cm, and corners with 3 Ce and 3 Cm (Cm–N–Cm 179°).", "Another structure of this formula, one built by analogy with a form of CeSm₄N₅, in space group I4/m, lies 3 meV per atom above the crystal, which counts as a tie, and has nearly the same volume.", "The relaxed crystal is itself among the listed phases, one built by analogy with a form of CeU₄N₅.", "The magnetic order is undecided, since the lowest states are too close to rank with confidence.", "Its electrons could fill whole bands, but these overlap the next by at least 0.76 eV.", "The lowest mixture of other formulas isn't listed, since one of its compounds is held out so that predictions can be checked on it. It counts in the hull as any other does."]}, "run_times": {"relaxation_and_ground_state": ["r²SCAN single point, 11 runs (10 atoms, spin-polarised): from 27 s (100 k-points) to 1.9 min (200 k-points, light settings) on 4 vCPUs (Intel Xeon), summing to 13 min.", "r²SCAN single point, 23 runs (spin-polarised): from 15 s (20 atoms, 100 k-points, light settings) to 9.6 min (20 atoms, 800 k-points) on 16 vCPUs, summing to 44 min.", "r²SCAN single point (40 atoms, 400 k-points, spin-polarised): 3.5 min on 32 vCPUs (AMD EPYC).", "r²SCAN relaxation, 5 runs (spin-polarised): from 88 s (10 atoms, 242 k-points, 7 steps) to 18 min (40 atoms, 90 k-points, 8 steps) on 16 vCPUs, summing to 28 min.", "r²SCAN single point with band energies (10 atoms, 1,600 k-points, bands at 160 k-points, spin-polarised): 1.8 min on 16 vCPUs (Intel Xeon).", "r²SCAN single point with density of states (10 atoms, 128 k-points, 1,024-point k-mesh for the density of states, spin-polarised): 11 s on 16 vCPUs (AMD EPYC).", "r²SCAN+SOC single point with density of states (10 atoms, 128 k-points, 1,024-point k-mesh for the density of states): 99 s on 16 vCPUs (Intel Xeon).", "Together these used 23 vCPU-hours."]}}